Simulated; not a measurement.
{"formula": "Rh2CuSn", "space_group": "Fm-3m", "property": "Mössbauer parameters", "of": {"nucleus": "119Sn"}, "method": {"name": "r²SCAN", "program": "dft", "known_error": "In our tests its isomer shifts missed 27 measured ones by 0.12 mm/s on average, and its splittings were typically a quarter off, and too large for tin(II)."}, "notes": ["The parameters are for atoms at rest.", "The isomer shift is against CaSnO₃ or SnO₂, from the density at the nucleus by a straight line that is fitted to measured shifts. How well it ranks similar crystals hasn't been tested.", "The values leave out spin–orbit coupling."], "structure": {"cell": {"a": 6.154}, "sites": [["Rh", "8c", 0.25, 0.25, 0.25], ["Cu", "4a", 0, 0, 0], ["Sn", "4b", 0.5, 0.5, 0.5]], "relaxed_in": "r²SCAN", "starting_structure": "a measured one from the Crystallography Open Database"}, "values": {"sites": {"Sn": {"isomer_shift_mm_per_s": 1.3, "quadrupole_splitting_mm_per_s": 0}}}, "ground_state": {"method": "r²SCAN", "program": "dft", "energy_above_hull_meV_per_atom": 0, "magnetic_order": "none"}, "notes_on_the_results": {"notes": ["By Löwdin's projections, Sn's valence shell holds 1.31 s and 2.76 p electrons. These counts move charge from anions to cations, so they compare only between sites with like neighbours, and to about 0.03 electron. In a few test crystals an s electron was worth about +3.6 mm/s of shift, and a p electron −0.4."]}, "run_times": {"this_property": ["r²SCAN single point with electric field gradients, 2 runs (4 atoms): 6 s (19×19×19 k-mesh) and 13 s (26×26×26 k-mesh) on 4 vCPUs (AMD EPYC).", "r²SCAN single point (4 atoms, 15×15×15 k-mesh): 5 s on 4 vCPUs (AMD EPYC).", "Together these used 96 vCPU-seconds."]}}